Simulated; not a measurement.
{"formula": "LiFeP2O7", "space_group": "P2_1", "property": "refractive index and optical absorption", "method": {"name": "r²SCAN+U by independent particles, moved to HSE06's gap, without excitons, local fields, phonons or spin–orbit coupling", "program": "dft", "known_error": "We have no test on magnets, and in our tests on 54 other crystals with direct gaps over 1.2 eV, it missed the refractive index measured below the gap by 3% on average."}, "notes": ["In a magnet one shift for all transitions is crude, and those within an ion's own shell, which colour many such crystals, are missing.", "The onsets share the error of HSE06's gap. In our tests on 44 magnetic insulators of 3d metals, HSE06 missed the measured gap, mostly an edge of absorption, by 0.7 eV on average, and was usually too wide.", "Coordinates of k are in the reciprocal axes of the conventional cell.", "The remaining notes are on the crystal's structure and ground state.", "In our tests on oxides, the gap in r²SCAN with a U missed measured ones by 0.5 eV on average, and was about as often too wide as too narrow.", "r²SCAN+U can choose the wrong magnetic order, or give one to a crystal that really has none."], "structure": {"cell": {"a": 4.838, "b": 8.106, "c": 6.977, "beta": 109.28}, "sites": [["Li", "2a", 0.1768, 0, 0.1671], ["Fe", "2a", 0.2186, 0.3613, 0.2342], ["P", "2a", 0.2075, 0.0768, 0.5824], ["P", "2a", 0.4019, 0.6809, 0.0235], ["O", "2a", 0.0619, 0.5375, 0.3628], ["O", "2a", 0.134, 0.1648, 0.3792], ["O", "2a", 0.1902, 0.8253, 0.9807], ["O", "2a", 0.2458, 0.516, 0.0115], ["O", "2a", 0.3923, 0.9244, 0.5853], ["O", "2a", 0.3996, 0.2088, 0.7438], ["O", "2a", 0.3962, 0.1801, 0.1029]], "relaxed_in": "r²SCAN+U (U = 2.5 eV on Fe)", "starting_structure": "a measured one from the Crystallography Open Database"}, "values": {"refractive_index_at_long_wavelengths": 1.69, "electronic_permittivity": 2.85, "refractive_index_at_589_nm": 1.72, "refractive_index_at_589_nm_by_polarisation": {"at 34° from c": 1.69, "along b": 1.73, "at 15° from a": 1.74}, "birefringence_at_long_wavelengths": 0.037, "birefringence_at_589_nm": 0.044, "abbe_number": 27, "onset_of_direct_absorption_at_1_per_μm_eV": 4.17, "onset_above_band_gap_eV": 0.0, "onset_of_direct_absorption_at_10_per_μm_eV": 4.22, "direct_absorption_at_589_nm_per_μm": 0, "efficiency_of_an_ideal_solar_cell_0.5_μm_thick_by_direct_absorption_percent": 0.0}, "ground_state": {"method": "r²SCAN+U", "program": "dft", "energy_above_hull_meV_per_atom": 0, "magnetic_order": "antiferromagnetic"}, "notes_on_the_results": {"notes": ["Every transition is moved up by 1.17 eV, which makes the least direct gap 4.17 eV, as in HSE06. That is also its band gap.", "The transition across r²SCAN+U's least direct gap, at the zone-boundary point k = (0, 0, 0.5), is weak: its Kane energy 2|p|²/m is 0.11 eV, as a mean over polarisations. No transition at that point up to 3.0 eV higher has a mean Kane energy of 1 eV. But absorption is strong just above that gap, so the transition across the least direct gap doesn't describe the edge.", "The polarisations' onsets lie close together: their spread, from where one reaches 1 per μm to where all do, is 0.01 eV.", "Up to 11 eV, the mean ε₂, smoothed, has peaks of 1.4 at 4.6 eV, 1.5 at 5.5 eV and 1.5 at 5.9 eV."]}, "run_times": {"this_property": ["HSE06 single point with band energies (22 atoms, 24 k-points, bands at 6 k-points, spin-polarised): 64 s on 16 vCPUs (AMD EPYC).", "r²SCAN+U single point with independent-particle optics, 2 runs (22 atoms, 144 k-points, spin-polarised): 94 s (1 k-point for the optics, 43 empty bands) and 21 min (70 empty bands) on 16 vCPUs (AMD EPYC).", "Together these used 6.4 vCPU-hours."]}}